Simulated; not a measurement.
{"material": "amorphous Ho₂Ti₂O₇ on 4H-SiC", "family": "amorphous insulators on GaN and silicon carbide", "design": {"channel": "4H-SiC", "host": "Ti", "guest": "Ho", "share": 0.5, "nitrogen": 0}, "what": "one periodic stack of amorphous Ho₂Ti₂O₇ and 4H-SiC(0001), with two interfaces", "formula": "Ho18Ti18C120H24O75Si120", "method": "Quenched from the melt with the learned potential PET-MAD, and partly relaxed in r²SCAN (our DFT code) with the channel's inner planes held. The barriers use this stack's line-up, HSE06 edges for the channel, and dielectric-dependent PBE0 edges for the vibrating glass. The channel is two mirrored halves, whose backs are capped with hydrogen and face each other across a gap.", "check_against_measurements": {"summary": "Barriers for holes were compared with 18 photoemission values from three groups, mostly of simple oxides on GaN. A change of insulator within one group's values was 0.63 eV off, against 1.03 eV for predicting no change, but among the metal oxides alone it was hardly better than predicting no change. Barriers for electrons failed the same check (1.6 eV off, no better than no change), and oxynitrides, the interface's own dipole and the other properties are unchecked.", "properties": {"barrier for holes": {"bar": "missed, with an error in a change of 0.63 eV, where 0.5 was allowed and predicting no change gives 1.03", "least_change_taken_as_resolved": "0.65 eV"}}, "failed": {"barrier for electrons": "an error in a change of 1.63 eV, against a bar of 0.50 and 1.60 for predicting no change"}}, "known_limit": "Against 12 measured cases on GaN and SiC, ten of this method's conduction edges were within about 0.8 eV, as often high as low. MgO's was about 3 eV too low, and that of an oxide of Al and Ti 1.5 eV too high. So a change in the barrier for electrons between insulators was no better than predicting none. Where our DFT code holds a lanthanide's 4f shell in the core, it uses pslibrary's PAW files with an added f projector. That projector was set by agreement with VASP, so a repeat in VASP isn't wholly independent.", "caveats": ["The learned potential treated Ho as Y. DFT has Ho with its 4f shell in the core, so the edges leave out any 4f levels.", "By our own rule, a cell is partly crystallised if its cations' strongest Bragg peak is over half a perfect crystal's. Glassy ones have 0.15 to 0.4 of it, and some lie between.", "The hybrid's gaps of these glasses can miss those of real films by about 2 eV either way. Silica's is 9.9 eV against a measured 8.9 (Afanas'ev and Stesmans, 2000), and MgO's barriers on GaN are 2.3 eV for holes and 0.1 for electrons, against a measured 1.2 and 2.8 (Supardan and colleagues, 2019)."], "quench_ps": 13.8, "partly_crystallised": false, "strongest_bragg_peak_of_the_cations": 0.412, "barriers_ev": {"electrons": 0.062, "holes": 2.007}, "r2scan_gap_at_one_k_point_ev": 1.728, "largest_force_left_ev_angstrom": 0.108, "structure_from_learned_potential": {"lattice_angstrom": [[9.228, 5.328, 0.0], [-9.228, 5.328, 0.0], [0.0, 0.0, 44.213]], "sites_fractional": [["Si", 0.0036, 0.5033, 0.6192], ["Si", 0.1688, 0.8369, 0.6177], ["Si", 0.0039, 0.0026, 0.6198], ["Si", 0.1693, 0.3323, 0.6206], ["Si", 0.3315, 0.6668, 0.6211], ["Si", 0.3356, 0.1688, 0.6196], ["Si", 0.5041, 0.5016, 0.6208], ["Si", 0.6665, 0.833, 0.6213], ["Si", 0.5019, 0.0011, 0.6207], ["Si", 0.6729, 0.3348, 0.6199], ["Si", 0.8371, 0.6704, 0.6191], ["Si", 0.837, 0.1723, 0.6207], ["C", 0.1683, 0.6689, 0.6054], ["C", 0.3368, 0.0032, 0.6053], ["C", 0.1693, 0.1679, 0.6053], ["C", 0.3355, 0.5011, 0.6069], ["C", 0.4993, 0.8332, 0.6066], ["C", 0.504, 0.3347, 0.6064], ["C", 0.6686, 0.6677, 0.6058], ["C", 0.8353, 0.0026, 0.6073], ["C", 0.6686, 0.1667, 0.6059], ["C", 0.8366, 0.5023, 0.6055], ["C", 0.002, 0.8365, 0.6046], ["C", 0.0045, 0.3364, 0.6058], ["Si", 0.1671, 0.6669, 0.5627], ["Si", 0.3342, 0.0009, 0.5628], ["Si", 0.1669, 0.1668, 0.5628], ["Si", 0.3339, 0.5004, 0.5636], ["Si", 0.4996, 0.8333, 0.5635], ["Si", 0.5007, 0.3337, 0.5633], ["Si", 0.6667, 0.6668, 0.5632], ["Si", 0.8334, 0.0004, 0.5637], ["Si", 0.6667, 0.1663, 0.5631], ["Si", 0.8337, 0.5003, 0.5628], ["Si", 0.0, 0.834, 0.5624], ["Si", 0.0009, 0.3338, 0.5631], ["C", 0.1667, 0.5, 0.5488], ["C", 0.3333, 0.8333, 0.5488], ["C", 0.1667, 1.0, 0.5488], ["C", 0.3333, 0.3333, 0.5488], ["C", 0.5, 0.6667, 0.5488], ["C", 0.5, 0.1667, 0.5488], ["C", 0.6667, 0.5, 0.5488], ["C", 0.8333, 0.8333, 0.5488], ["C", 0.6667, 1.0, 0.5488], ["C", 0.8333, 0.3333, 0.5488], ["C", 0.0, 0.6667, 0.5488], ["C", 0.0, 0.1667, 0.5488], ["Si", 0.1667, 0.5, 0.5059], ["Si", 0.3333, 0.8333, 0.5059], ["Si", 0.1667, 1.0, 0.5059], ["Si", 0.3333, 0.3333, 0.5059], ["Si", 0.5, 0.6667, 0.5059], ["Si", 0.5, 0.1667, 0.5059], ["Si", 0.6667, 0.5, 0.5059], ["Si", 0.8333, 0.8333, 0.5059], ["Si", 0.6667, 1.0, 0.5059], ["Si", 0.8333, 0.3333, 0.5059], ["Si", 0.0, 0.6667, 0.5059], ["Si", 0.0, 0.1667, 0.5059], ["C", 0.1667, 0.6667, 0.4917], ["C", 0.3333, 0.0, 0.4917], ["C", 0.1667, 0.1667, 0.4917], ["C", 0.3333, 0.5, 0.4917], ["C", 0.5, 0.8333, 0.4917], ["C", 0.5, 0.3333, 0.4917], ["C", 0.6667, 0.6667, 0.4917], ["C", 0.8333, 0.0, 0.4917], ["C", 0.6667, 0.1667, 0.4917], ["C", 0.8333, 0.5, 0.4917], ["C", 0.0, 0.8333, 0.4917], ["C", 0.0, 0.3333, 0.4917], ["Si", 0.1667, 0.6667, 0.449], ["Si", 0.3333, 0.0, 0.449], ["Si", 0.1667, 0.1667, 0.449], ["Si", 0.3333, 0.5, 0.449], ["Si", 0.5, 0.8333, 0.449], ["Si", 0.5, 0.3333, 0.449], ["Si", 0.6667, 0.6667, 0.449], ["Si", 0.8333, 0.0, 0.449], ["Si", 0.6667, 0.1667, 0.449], ["Si", 0.8333, 0.5, 0.449], ["Si", 0.0, 0.8333, 0.449], ["Si", 0.0, 0.3333, 0.449], ["C", 1.0, 0.5, 0.4349], ["C", 0.1667, 0.8333, 0.4349], ["C", 0.0, 0.0, 0.4349], ["C", 0.1667, 0.3333, 0.4349], ["C", 0.3333, 0.6667, 0.4349], ["C", 0.3333, 0.1667, 0.4349], ["C", 0.5, 0.5, 0.4349], ["C", 0.6667, 0.8333, 0.4349], ["C", 0.5, 1.0, 0.4349], ["C", 0.6667, 0.3333, 0.4349], ["C", 0.8333, 0.6667, 0.4349], ["C", 0.8333, 0.1667, 0.4349], ["Si", 1.0, 0.5, 0.392], ["Si", 0.1667, 0.8333, 0.392], ["Si", 0.0, 0.0, 0.392], ["Si", 0.1667, 0.3333, 0.392], ["Si", 0.3333, 0.6667, 0.392], ["Si", 0.3333, 0.1667, 0.392], ["Si", 0.5, 0.5, 0.392], ["Si", 0.6667, 0.8333, 0.392], ["Si", 0.5, 1.0, 0.392], ["Si", 0.6667, 0.3333, 0.392], ["Si", 0.8333, 0.6667, 0.392], ["Si", 0.8333, 0.1667, 0.392], ["C", 0.1667, 0.6667, 0.3778], ["C", 0.3333, 0.0, 0.3778], ["C", 0.1667, 0.1667, 0.3778], ["C", 0.3333, 0.5, 0.3778], ["C", 0.5, 0.8333, 0.3778], ["C", 0.5, 0.3333, 0.3778], ["C", 0.6667, 0.6667, 0.3778], ["C", 0.8333, 0.0, 0.3778], ["C", 0.6667, 0.1667, 0.3778], ["C", 0.8333, 0.5, 0.3778], ["C", 0.0, 0.8333, 0.3778], ["C", 0.0, 0.3333, 0.3778], ["H", 0.1667, 0.6667, 0.3536], ["H", 0.3333, 0.0, 0.3536], ["H", 0.1667, 0.1667, 0.3536], ["H", 0.3333, 0.5, 0.3536], ["H", 0.5, 0.8333, 0.3536], ["H", 0.5, 0.3333, 0.3536], ["H", 0.6667, 0.6667, 0.3536], ["H", 0.8333, 0.0, 0.3536], ["H", 0.6667, 0.1667, 0.3536], ["H", 0.8333, 0.5, 0.3536], ["H", 0.0, 0.8333, 0.3536], ["H", 0.0, 0.3333, 0.3536], ["Si", 0.0007, 0.5008, 0.0013], ["Si", 0.1651, 0.8339, 0.9998], ["Si", 0.9995, 0.0036, 0.9998], ["Si", 0.1655, 0.332, 0.9995], ["Si", 0.3298, 0.6651, 0.9993], ["Si", 0.3323, 0.1645, 0.999], ["Si", 0.4974, 0.4996, 0.9972], ["Si", 0.6639, 0.8369, 0.9988], ["Si", 0.5017, 0.0034, 0.0015], ["Si", 0.6682, 0.3361, 0.001], ["Si", 0.8333, 0.6702, 0.9988], ["Si", 0.8325, 0.1683, 0.0017], ["C", 0.166, 0.6674, 0.0143], ["C", 0.3332, 0.0005, 0.0144], ["C", 0.1676, 0.1678, 0.0139], ["C", 0.332, 0.4992, 0.0133], ["C", 0.4971, 0.8327, 0.0139], ["C", 0.499, 0.3344, 0.0129], ["C", 0.6642, 0.668, 0.0122], ["C", 0.8311, 0.0003, 0.0142], ["C", 0.6675, 0.1693, 0.0154], ["C", 0.8346, 0.5042, 0.0142], ["C", 0.9985, 0.8357, 0.0136], ["C", 0.0004, 0.3334, 0.0147], ["Si", 0.1669, 0.667, 0.0569], ["Si", 0.3332, 0.0002, 0.0569], ["Si", 0.1671, 0.1671, 0.0567], ["Si", 0.3333, 0.4997, 0.0564], ["Si", 0.4993, 0.8328, 0.0568], ["Si", 0.4996, 0.3338, 0.0563], ["Si", 0.6659, 0.6669, 0.056], ["Si", 0.8329, 0.9998, 0.057], ["Si", 0.6668, 0.1672, 0.0576], ["Si", 0.8337, 0.5014, 0.057], ["Si", 0.9996, 0.8338, 0.0565], ["Si", 0.0004, 0.3334, 0.0573], ["C", 0.1667, 0.5, 0.0711], ["C", 0.3333, 0.8333, 0.0711], ["C", 0.1667, 1.0, 0.0711], ["C", 0.3333, 0.3333, 0.0711], ["C", 0.5, 0.6667, 0.0711], ["C", 0.5, 0.1667, 0.0711], ["C", 0.6667, 0.5, 0.0711], ["C", 0.8333, 0.8333, 0.0711], ["C", 0.6667, 1.0, 0.0711], ["C", 0.8333, 0.3333, 0.0711], ["C", 0.0, 0.6667, 0.0711], ["C", 0.0, 0.1667, 0.0711], ["Si", 0.1667, 0.5, 0.1139], ["Si", 0.3333, 0.8333, 0.1139], ["Si", 0.1667, 1.0, 0.1139], ["Si", 0.3333, 0.3333, 0.1139], ["Si", 0.5, 0.6667, 0.1139], ["Si", 0.5, 0.1667, 0.1139], ["Si", 0.6667, 0.5, 0.1139], ["Si", 0.8333, 0.8333, 0.1139], ["Si", 0.6667, 1.0, 0.1139], ["Si", 0.8333, 0.3333, 0.1139], ["Si", 0.0, 0.6667, 0.1139], ["Si", 0.0, 0.1667, 0.1139], ["C", 0.1667, 0.6667, 0.1282], ["C", 0.3333, 0.0, 0.1282], ["C", 0.1667, 0.1667, 0.1282], ["C", 0.3333, 0.5, 0.1282], ["C", 0.5, 0.8333, 0.1282], ["C", 0.5, 0.3333, 0.1282], ["C", 0.6667, 0.6667, 0.1282], ["C", 0.8333, 0.0, 0.1282], ["C", 0.6667, 0.1667, 0.1282], ["C", 0.8333, 0.5, 0.1282], ["C", 0.0, 0.8333, 0.1282], ["C", 0.0, 0.3333, 0.1282], ["Si", 0.1667, 0.6667, 0.1709], ["Si", 0.3333, 0.0, 0.1709], ["Si", 0.1667, 0.1667, 0.1709], ["Si", 0.3333, 0.5, 0.1709], ["Si", 0.5, 0.8333, 0.1709], ["Si", 0.5, 0.3333, 0.1709], ["Si", 0.6667, 0.6667, 0.1709], ["Si", 0.8333, 0.0, 0.1709], ["Si", 0.6667, 0.1667, 0.1709], ["Si", 0.8333, 0.5, 0.1709], ["Si", 0.0, 0.8333, 0.1709], ["Si", 0.0, 0.3333, 0.1709], ["C", 1.0, 0.5, 0.185], ["C", 0.1667, 0.8333, 0.185], ["C", 0.0, 0.0, 0.185], ["C", 0.1667, 0.3333, 0.185], ["C", 0.3333, 0.6667, 0.185], ["C", 0.3333, 0.1667, 0.185], ["C", 0.5, 0.5, 0.185], ["C", 0.6667, 0.8333, 0.185], ["C", 0.5, 1.0, 0.185], ["C", 0.6667, 0.3333, 0.185], ["C", 0.8333, 0.6667, 0.185], ["C", 0.8333, 0.1667, 0.185], ["Si", 1.0, 0.5, 0.2278], ["Si", 0.1667, 0.8333, 0.2278], ["Si", 0.0, 0.0, 0.2278], ["Si", 0.1667, 0.3333, 0.2278], ["Si", 0.3333, 0.6667, 0.2278], ["Si", 0.3333, 0.1667, 0.2278], ["Si", 0.5, 0.5, 0.2278], ["Si", 0.6667, 0.8333, 0.2278], ["Si", 0.5, 1.0, 0.2278], ["Si", 0.6667, 0.3333, 0.2278], ["Si", 0.8333, 0.6667, 0.2278], ["Si", 0.8333, 0.1667, 0.2278], ["C", 0.1667, 0.6667, 0.2421], ["C", 0.3333, 0.0, 0.2421], ["C", 0.1667, 0.1667, 0.2421], ["C", 0.3333, 0.5, 0.2421], ["C", 0.5, 0.8333, 0.2421], ["C", 0.5, 0.3333, 0.2421], ["C", 0.6667, 0.6667, 0.2421], ["C", 0.8333, 0.0, 0.2421], ["C", 0.6667, 0.1667, 0.2421], ["C", 0.8333, 0.5, 0.2421], ["C", 0.0, 0.8333, 0.2421], ["C", 0.0, 0.3333, 0.2421], ["H", 0.1667, 0.6667, 0.2663], ["H", 0.3333, 0.0, 0.2663], ["H", 0.1667, 0.1667, 0.2663], ["H", 0.3333, 0.5, 0.2663], ["H", 0.5, 0.8333, 0.2663], ["H", 0.5, 0.3333, 0.2663], ["H", 0.6667, 0.6667, 0.2663], ["H", 0.8333, 0.0, 0.2663], ["H", 0.6667, 0.1667, 0.2663], ["H", 0.8333, 0.5, 0.2663], ["H", 0.0, 0.8333, 0.2663], ["H", 0.0, 0.3333, 0.2663], ["O", 0.5998, 0.5483, 0.7234], ["O", 0.003, 0.9495, 0.7653], ["O", 0.0505, 0.8112, 0.8172], ["O", 0.7681, 0.1692, 0.7132], ["Ti", 0.9966, 0.1541, 0.9355], ["O", 0.9875, 0.7898, 0.8976], ["Ho", 0.3807, 0.7813, 0.7482], ["Ti", 0.5776, 0.0331, 0.7111], ["O", 0.8711, 0.8303, 0.7088], ["O", 0.5092, 0.8604, 0.8138], ["O", 0.0384, 0.3459, 0.7809], ["Ho", 0.8425, 0.9944, 0.7357], ["O", 0.0242, 0.2481, 0.8444], ["O", 0.0211, 0.0044, 0.6573], ["O", 0.7681, 0.4165, 0.7116], ["Ti", 0.1579, 0.6218, 0.6897], ["Ho", 0.5414, 0.4837, 0.7741], ["O", 0.6669, 0.6234, 0.9034], ["O", 0.5002, 0.551, 0.8207], ["Ti", 0.2402, 0.9679, 0.828], ["O", 0.7459, 0.0686, 0.8589], ["Ho", 0.2579, 0.3371, 0.8317], ["O", 0.7825, 0.1016, 0.7737], ["O", 0.5069, 0.8997, 0.9137], ["O", 0.779, 0.7608, 0.8453], ["O", 0.5188, 0.7145, 0.8725], ["Ho", 0.9214, 0.0179, 0.8658], ["O", 0.2511, 0.8445, 0.8612], ["O", 0.1672, 0.3106, 0.6576], ["O", 0.3169, 0.0238, 0.7897], ["Ho", 0.5093, 0.683, 0.9267], ["O", 0.3208, 0.652, 0.962], ["O", 0.5204, 0.0196, 0.7496], ["O", 0.6545, 0.8517, 0.9616], ["Ti", 0.9056, 0.8419, 0.8008], ["O", 0.47, 0.1356, 0.7055], ["O", 0.4225, 0.382, 0.8691], ["O", 0.6935, 0.3434, 0.6568], ["O", 0.8121, 0.2885, 0.8159], ["Ho", 0.5164, 0.668, 0.6898], ["O", 0.0073, 0.5065, 0.6569], ["O", 0.6646, 0.3513, 0.8649], ["O", 0.4108, 0.1597, 0.904], ["O", 0.2561, 0.7105, 0.7881], ["O", 0.292, 0.5982, 0.7149], ["Ho", 0.0537, 0.5643, 0.8078], ["Ho", 0.232, 0.0965, 0.7527], ["O", 0.7089, 0.1941, 0.9149], ["Ho", 0.5651, 0.1125, 0.7958], ["O", 0.6134, 0.3159, 0.7728], ["Ho", 0.1976, 0.3948, 0.7428], ["Ti", 0.8308, 0.3544, 0.9392], ["O", 0.8561, 0.4992, 0.9126], ["O", 0.9949, 0.5485, 0.8565], ["O", 0.1704, 0.8437, 0.655], ["Ti", 0.3946, 0.6632, 0.8077], ["Ti", 0.089, 0.7031, 0.8804], ["O", 0.5182, 0.0178, 0.9644], ["Ho", 0.5177, 0.9188, 0.8618], ["Ho", 0.8447, 0.6382, 0.7352], ["O", 0.039, 0.7, 0.7034], ["Ti", 0.168, 0.1819, 0.6859], ["O", 0.936, 0.5526, 0.7673], ["Ho", 0.8216, 0.3316, 0.7543], ["Ho", 0.8451, 0.3084, 0.8689], ["O", 0.5087, 0.4998, 0.6578], ["Ti", 0.9097, 0.1922, 0.8066], ["Ti", 0.1647, 0.5123, 0.9332], ["O", 0.326, 0.8497, 0.7046], ["O", 0.9943, 0.3437, 0.917], ["O", 0.4882, 0.497, 0.9599], ["O", 0.4107, 0.6018, 0.7684], ["O", 0.4596, 0.088, 0.8412], ["O", 0.9076, 0.0064, 0.815], ["O", 0.3335, 0.1678, 0.6573], ["O", 0.293, 0.3005, 0.7779], ["O", 0.3306, 0.1557, 0.962], ["Ti", 0.8577, 0.3466, 0.6833], ["O", 0.8306, 0.1732, 0.9638], ["O", 0.654, 0.8226, 0.6573], ["Ti", 0.6064, 0.622, 0.8586], ["O", 0.0506, 0.1695, 0.719], ["O", 0.9985, 0.0247, 0.9632], ["O", 0.0253, 0.4327, 0.7093], ["O", 0.2076, 0.1033, 0.8429], ["Ti", 0.8352, 0.6551, 0.9207], ["Ti", 0.4787, 0.242, 0.8674], ["O", 0.834, 0.6748, 0.9615], ["O", 0.0021, 0.4881, 0.9641], ["O", 0.3186, 0.2996, 0.712], ["O", 0.177, 0.6692, 0.912], ["O", 0.8457, 0.202, 0.6571], ["O", 0.8241, 0.0179, 0.9151], ["O", 0.2415, 0.5357, 0.8296], ["O", 0.8573, 0.6894, 0.6558], ["O", 0.1737, 0.0056, 0.7024], ["O", 0.5994, 0.8688, 0.7187], ["Ho", 0.5471, 0.3635, 0.6918], ["O", 0.1675, 0.8357, 0.9635], ["Ti", 0.3266, 0.9918, 0.6813], ["Ti", 0.6708, 0.0253, 0.935], ["Ti", 0.9935, 0.8305, 0.6811], ["O", 0.1122, 0.16, 0.9065], ["O", 0.3009, 0.4934, 0.9138], ["O", 0.7608, 0.6972, 0.7785], ["O", 0.6899, 0.3428, 0.9643], ["Ho", 0.3398, 0.3085, 0.926], ["Ho", 0.3348, 0.9652, 0.9338], ["O", 0.4901, 0.0041, 0.6579], ["O", 0.3124, 0.6556, 0.6583], ["O", 0.1564, 0.325, 0.9616]]}, "structure_after_r2scan": {"lattice_angstrom": [[9.228, 5.328, 0.0], [-9.228, 5.328, 0.0], [0.0, 0.0, 44.213]], "sites_fractional": [["Si", 0.0023, 0.5021, 0.619], ["Si", 0.1674, 0.8354, 0.6178], ["Si", 0.0025, 0.0014, 0.6198], ["Si", 0.1681, 0.331, 0.6204], ["Si", 0.3305, 0.6656, 0.6211], ["Si", 0.3346, 0.1678, 0.6197], ["Si", 0.5033, 0.5006, 0.6207], ["Si", 0.6648, 0.8317, 0.6214], ["Si", 0.5005, 0.0001, 0.6209], ["Si", 0.6717, 0.3341, 0.6198], ["Si", 0.8362, 0.6697, 0.6191], ["Si", 0.8357, 0.1711, 0.6205], ["C", 0.1674, 0.6679, 0.6055], ["C", 0.3356, 0.002, 0.6056], ["C", 0.1683, 0.1668, 0.6054], ["C", 0.3347, 0.5001, 0.607], ["C", 0.4984, 0.8327, 0.6067], ["C", 0.5029, 0.3337, 0.6065], ["C", 0.6679, 0.667, 0.6059], ["C", 0.834, 0.0014, 0.6075], ["C", 0.6673, 0.1659, 0.606], ["C", 0.8356, 0.5016, 0.6056], ["C", 0.0013, 0.8357, 0.6047], ["C", 0.0035, 0.3354, 0.6059], ["Si", 0.1669, 0.6667, 0.5627], ["Si", 0.334, 0.0006, 0.5628], ["Si", 0.1669, 0.1666, 0.5628], ["Si", 0.3336, 0.5001, 0.5636], ["Si", 0.4994, 0.833, 0.5636], ["Si", 0.5005, 0.3334, 0.5633], ["Si", 0.6666, 0.6666, 0.5632], ["Si", 0.8332, 0.0002, 0.5637], ["Si", 0.6664, 0.166, 0.5632], ["Si", 0.8335, 0.5002, 0.5628], ["Si", 0.0, 0.8339, 0.5625], ["Si", 0.0008, 0.3335, 0.563], ["C", 0.1667, 0.5, 0.5488], ["C", 0.3333, 0.8333, 0.5488], ["C", 0.1667, 1.0, 0.5488], ["C", 0.3333, 0.3333, 0.5488], ["C", 0.5, 0.6667, 0.5488], ["C", 0.5, 0.1667, 0.5488], ["C", 0.6667, 0.5, 0.5488], ["C", 0.8333, 0.8333, 0.5488], ["C", 0.6667, 1.0, 0.5488], ["C", 0.8333, 0.3333, 0.5488], ["C", 0.0, 0.6667, 0.5488], ["C", 0.0, 0.1667, 0.5488], ["Si", 0.1667, 0.5, 0.5059], ["Si", 0.3333, 0.8333, 0.5059], ["Si", 0.1667, 1.0, 0.5059], ["Si", 0.3333, 0.3333, 0.5059], ["Si", 0.5, 0.6667, 0.5059], ["Si", 0.5, 0.1667, 0.5059], ["Si", 0.6667, 0.5, 0.5059], ["Si", 0.8333, 0.8333, 0.5059], ["Si", 0.6667, 1.0, 0.5059], ["Si", 0.8333, 0.3333, 0.5059], ["Si", 0.0, 0.6667, 0.5059], ["Si", 0.0, 0.1667, 0.5059], ["C", 0.1667, 0.6667, 0.4917], ["C", 0.3333, 0.0, 0.4917], ["C", 0.1667, 0.1667, 0.4917], ["C", 0.3333, 0.5, 0.4917], ["C", 0.5, 0.8333, 0.4917], ["C", 0.5, 0.3333, 0.4917], ["C", 0.6667, 0.6667, 0.4917], ["C", 0.8333, 0.0, 0.4917], ["C", 0.6667, 0.1667, 0.4917], ["C", 0.8333, 0.5, 0.4917], ["C", 0.0, 0.8333, 0.4917], ["C", 0.0, 0.3333, 0.4917], ["Si", 0.1667, 0.6667, 0.449], ["Si", 0.3333, 0.0, 0.449], ["Si", 0.1667, 0.1667, 0.449], ["Si", 0.3333, 0.5, 0.449], ["Si", 0.5, 0.8333, 0.449], ["Si", 0.5, 0.3333, 0.449], ["Si", 0.6667, 0.6667, 0.449], ["Si", 0.8333, 0.0, 0.449], ["Si", 0.6667, 0.1667, 0.449], ["Si", 0.8333, 0.5, 0.449], ["Si", 0.0, 0.8333, 0.449], ["Si", 0.0, 0.3333, 0.449], ["C", 1.0, 0.5, 0.4349], ["C", 0.1667, 0.8333, 0.4349], ["C", 0.0, 0.0, 0.4349], ["C", 0.1667, 0.3333, 0.4349], ["C", 0.3333, 0.6667, 0.4349], ["C", 0.3333, 0.1667, 0.4349], ["C", 0.5, 0.5, 0.4349], ["C", 0.6667, 0.8333, 0.4349], ["C", 0.5, 1.0, 0.4349], ["C", 0.6667, 0.3333, 0.4349], ["C", 0.8333, 0.6667, 0.4349], ["C", 0.8333, 0.1667, 0.4349], ["Si", 1.0, 0.5, 0.392], ["Si", 0.1667, 0.8333, 0.392], ["Si", 0.0, 0.0, 0.392], ["Si", 0.1667, 0.3333, 0.392], ["Si", 0.3333, 0.6667, 0.392], ["Si", 0.3333, 0.1667, 0.392], ["Si", 0.5, 0.5, 0.392], ["Si", 0.6667, 0.8333, 0.392], ["Si", 0.5, 1.0, 0.392], ["Si", 0.6667, 0.3333, 0.392], ["Si", 0.8333, 0.6667, 0.392], ["Si", 0.8333, 0.1667, 0.392], ["C", 0.1667, 0.6667, 0.3778], ["C", 0.3333, 0.0, 0.3778], ["C", 0.1667, 0.1667, 0.3778], ["C", 0.3333, 0.5, 0.3778], ["C", 0.5, 0.8333, 0.3778], ["C", 0.5, 0.3333, 0.3778], ["C", 0.6667, 0.6667, 0.3778], ["C", 0.8333, 0.0, 0.3778], ["C", 0.6667, 0.1667, 0.3778], ["C", 0.8333, 0.5, 0.3778], ["C", 0.0, 0.8333, 0.3778], ["C", 0.0, 0.3333, 0.3778], ["H", 0.1667, 0.6667, 0.3536], ["H", 0.3333, 0.0, 0.3536], ["H", 0.1667, 0.1667, 0.3536], ["H", 0.3333, 0.5, 0.3536], ["H", 0.5, 0.8333, 0.3536], ["H", 0.5, 0.3333, 0.3536], ["H", 0.6667, 0.6667, 0.3536], ["H", 0.8333, 0.0, 0.3536], ["H", 0.6667, 0.1667, 0.3536], ["H", 0.8333, 0.5, 0.3536], ["H", 0.0, 0.8333, 0.3536], ["H", 0.0, 0.3333, 0.3536], ["Si", 0.9987, 0.4981, 0.001], ["Si", 0.1641, 0.8314, 0.9994], ["Si", 0.9983, 0.0009, 0.9997], ["Si", 0.1638, 0.3294, 0.9995], ["Si", 0.3279, 0.6622, 0.9992], ["Si", 0.3321, 0.1628, 0.9989], ["Si", 0.4958, 0.4969, 0.9973], ["Si", 0.6627, 0.8341, 0.9988], ["Si", 0.501, 0.0011, 0.0017], ["Si", 0.667, 0.3336, 0.0011], ["Si", 0.8321, 0.6671, 0.9986], ["Si", 0.831, 0.1655, 0.0017], ["C", 0.1644, 0.6649, 0.014], ["C", 0.3323, 0.9985, 0.0142], ["C", 0.1668, 0.1655, 0.0137], ["C", 0.3307, 0.4971, 0.0133], ["C", 0.4959, 0.8303, 0.0138], ["C", 0.4984, 0.3325, 0.0129], ["C", 0.6636, 0.6658, 0.012], ["C", 0.83, 0.998, 0.0141], ["C", 0.6666, 0.1673, 0.0154], ["C", 0.8334, 0.5019, 0.0141], ["C", 0.9976, 0.8333, 0.0132], ["C", 0.9989, 0.3312, 0.0145], ["Si", 0.1665, 0.6664, 0.0567], ["Si", 0.333, 0.9998, 0.0568], ["Si", 0.167, 0.1666, 0.0566], ["Si", 0.3329, 0.4992, 0.0563], ["Si", 0.4989, 0.8322, 0.0567], ["Si", 0.4993, 0.3333, 0.0563], ["Si", 0.6659, 0.6664, 0.0559], ["Si", 0.8325, 0.9992, 0.0569], ["Si", 0.6667, 0.1668, 0.0576], ["Si", 0.8336, 0.5009, 0.0569], ["Si", 0.9994, 0.8333, 0.0564], ["Si", 0.0001, 0.3329, 0.0571], ["C", 0.1667, 0.5, 0.0711], ["C", 0.3333, 0.8333, 0.0711], ["C", 0.1667, 1.0, 0.0711], ["C", 0.3333, 0.3333, 0.0711], ["C", 0.5, 0.6667, 0.0711], ["C", 0.5, 0.1667, 0.0711], ["C", 0.6667, 0.5, 0.0711], ["C", 0.8333, 0.8333, 0.0711], ["C", 0.6667, 1.0, 0.0711], ["C", 0.8333, 0.3333, 0.0711], ["C", 0.0, 0.6667, 0.0711], ["C", 0.0, 0.1667, 0.0711], ["Si", 0.1667, 0.5, 0.1139], ["Si", 0.3333, 0.8333, 0.1139], ["Si", 0.1667, 1.0, 0.1139], ["Si", 0.3333, 0.3333, 0.1139], ["Si", 0.5, 0.6667, 0.1139], ["Si", 0.5, 0.1667, 0.1139], ["Si", 0.6667, 0.5, 0.1139], ["Si", 0.8333, 0.8333, 0.1139], ["Si", 0.6667, 1.0, 0.1139], ["Si", 0.8333, 0.3333, 0.1139], ["Si", 0.0, 0.6667, 0.1139], ["Si", 0.0, 0.1667, 0.1139], ["C", 0.1667, 0.6667, 0.1282], ["C", 0.3333, 0.0, 0.1282], ["C", 0.1667, 0.1667, 0.1282], ["C", 0.3333, 0.5, 0.1282], ["C", 0.5, 0.8333, 0.1282], ["C", 0.5, 0.3333, 0.1282], ["C", 0.6667, 0.6667, 0.1282], ["C", 0.8333, 0.0, 0.1282], ["C", 0.6667, 0.1667, 0.1282], ["C", 0.8333, 0.5, 0.1282], ["C", 0.0, 0.8333, 0.1282], ["C", 0.0, 0.3333, 0.1282], ["Si", 0.1667, 0.6667, 0.1709], ["Si", 0.3333, 0.0, 0.1709], ["Si", 0.1667, 0.1667, 0.1709], ["Si", 0.3333, 0.5, 0.1709], ["Si", 0.5, 0.8333, 0.1709], ["Si", 0.5, 0.3333, 0.1709], ["Si", 0.6667, 0.6667, 0.1709], ["Si", 0.8333, 0.0, 0.1709], ["Si", 0.6667, 0.1667, 0.1709], ["Si", 0.8333, 0.5, 0.1709], ["Si", 0.0, 0.8333, 0.1709], ["Si", 0.0, 0.3333, 0.1709], ["C", 1.0, 0.5, 0.185], ["C", 0.1667, 0.8333, 0.185], ["C", 0.0, 0.0, 0.185], ["C", 0.1667, 0.3333, 0.185], ["C", 0.3333, 0.6667, 0.185], ["C", 0.3333, 0.1667, 0.185], ["C", 0.5, 0.5, 0.185], ["C", 0.6667, 0.8333, 0.185], ["C", 0.5, 1.0, 0.185], ["C", 0.6667, 0.3333, 0.185], ["C", 0.8333, 0.6667, 0.185], ["C", 0.8333, 0.1667, 0.185], ["Si", 1.0, 0.5, 0.2278], ["Si", 0.1667, 0.8333, 0.2278], ["Si", 0.0, 0.0, 0.2278], ["Si", 0.1667, 0.3333, 0.2278], ["Si", 0.3333, 0.6667, 0.2278], ["Si", 0.3333, 0.1667, 0.2278], ["Si", 0.5, 0.5, 0.2278], ["Si", 0.6667, 0.8333, 0.2278], ["Si", 0.5, 1.0, 0.2278], ["Si", 0.6667, 0.3333, 0.2278], ["Si", 0.8333, 0.6667, 0.2278], ["Si", 0.8333, 0.1667, 0.2278], ["C", 0.1667, 0.6667, 0.2421], ["C", 0.3333, 0.0, 0.2421], ["C", 0.1667, 0.1667, 0.2421], ["C", 0.3333, 0.5, 0.2421], ["C", 0.5, 0.8333, 0.2421], ["C", 0.5, 0.3333, 0.2421], ["C", 0.6667, 0.6667, 0.2421], ["C", 0.8333, 0.0, 0.2421], ["C", 0.6667, 0.1667, 0.2421], ["C", 0.8333, 0.5, 0.2421], ["C", 0.0, 0.8333, 0.2421], ["C", 0.0, 0.3333, 0.2421], ["H", 0.1667, 0.6667, 0.2663], ["H", 0.3333, 0.0, 0.2663], ["H", 0.1667, 0.1667, 0.2663], ["H", 0.3333, 0.5, 0.2663], ["H", 0.5, 0.8333, 0.2663], ["H", 0.5, 0.3333, 0.2663], ["H", 0.6667, 0.6667, 0.2663], ["H", 0.8333, 0.0, 0.2663], ["H", 0.6667, 0.1667, 0.2663], ["H", 0.8333, 0.5, 0.2663], ["H", 0.0, 0.8333, 0.2663], ["H", 0.0, 0.3333, 0.2663], ["O", 0.5946, 0.5395, 0.7233], ["O", 0.0065, 0.9554, 0.764], ["O", 0.0463, 0.8115, 0.8157], ["O", 0.7639, 0.1636, 0.7128], ["Ti", 0.996, 0.1477, 0.9352], ["O", 0.9735, 0.7678, 0.897], ["Ho", 0.3822, 0.7754, 0.7478], ["Ti", 0.5735, 0.0281, 0.7105], ["O", 0.8677, 0.8249, 0.7096], ["O", 0.496, 0.8441, 0.8136], ["O", 0.0321, 0.3426, 0.7796], ["Ho", 0.8392, 0.9939, 0.7334], ["O", 0.012, 0.2292, 0.8436], ["O", 0.019, 0.0019, 0.6574], ["O", 0.7611, 0.4085, 0.7118], ["Ti", 0.1545, 0.6184, 0.6897], ["Ho", 0.5369, 0.476, 0.7743], ["O", 0.6492, 0.6043, 0.9045], ["O", 0.4873, 0.537, 0.8209], ["Ti", 0.2407, 0.9593, 0.8261], ["O", 0.7216, 0.0525, 0.8591], ["Ho", 0.251, 0.332, 0.8335], ["O", 0.7803, 0.092, 0.7726], ["O", 0.4994, 0.8906, 0.9139], ["O", 0.7598, 0.755, 0.8497], ["O", 0.4975, 0.6968, 0.8741], ["Ho", 0.8862, 0.9968, 0.865], ["O", 0.2367, 0.8244, 0.8586], ["O", 0.1653, 0.3093, 0.6576], ["O", 0.315, 0.0106, 0.7877], ["Ho", 0.4994, 0.6731, 0.9282], ["O", 0.3172, 0.6463, 0.9617], ["O", 0.5202, 0.0125, 0.7495], ["O", 0.6512, 0.8459, 0.9615], ["Ti", 0.9082, 0.844, 0.7972], ["O", 0.4655, 0.1318, 0.7064], ["O", 0.4107, 0.3721, 0.8704], ["O", 0.6905, 0.341, 0.657], ["O", 0.8033, 0.2728, 0.8151], ["Ho", 0.5104, 0.6629, 0.6889], ["O", 0.0041, 0.5043, 0.6569], ["O", 0.6413, 0.3272, 0.8614], ["O", 0.3993, 0.1455, 0.9025], ["O", 0.2452, 0.6917, 0.7856], ["O", 0.2903, 0.5935, 0.7147], ["Ho", 0.0453, 0.5525, 0.8066], ["Ho", 0.2386, 0.0976, 0.7517], ["O", 0.7012, 0.1841, 0.9146], ["Ho", 0.5633, 0.0999, 0.796], ["O", 0.6047, 0.3028, 0.7732], ["Ho", 0.1953, 0.3902, 0.7421], ["Ti", 0.8245, 0.3427, 0.9392], ["O", 0.8396, 0.4799, 0.9112], ["O", 0.9797, 0.5318, 0.855], ["O", 0.1679, 0.8414, 0.6553], ["Ti", 0.3847, 0.6493, 0.8067], ["Ti", 0.0771, 0.6858, 0.8795], ["O", 0.5176, 0.0141, 0.9646], ["Ho", 0.4944, 0.8974, 0.8623], ["Ho", 0.8347, 0.6267, 0.7341], ["O", 0.033, 0.6943, 0.7033], ["Ti", 0.164, 0.1788, 0.6854], ["O", 0.9213, 0.5407, 0.7673], ["Ho", 0.8102, 0.3217, 0.754], ["Ho", 0.8244, 0.2956, 0.8682], ["O", 0.5072, 0.4971, 0.6579], ["Ti", 0.9084, 0.1859, 0.8051], ["Ti", 0.1574, 0.4995, 0.9334], ["O", 0.3205, 0.8445, 0.7052], ["O", 0.9886, 0.3325, 0.9169], ["O", 0.4842, 0.4921, 0.9601], ["O", 0.4103, 0.5942, 0.7674], ["O", 0.4501, 0.064, 0.84], ["O", 0.8928, 0.9921, 0.8144], ["O", 0.3319, 0.1656, 0.6576], ["O", 0.289, 0.2952, 0.7769], ["O", 0.3332, 0.1539, 0.9617], ["Ti", 0.8544, 0.344, 0.6825], ["O", 0.8266, 0.1668, 0.9637], ["O", 0.6504, 0.8191, 0.6575], ["Ti", 0.5895, 0.6087, 0.8606], ["O", 0.0459, 0.1701, 0.7177], ["O", 0.996, 0.019, 0.963], ["O", 0.0225, 0.4319, 0.7088], ["O", 0.2377, 0.1147, 0.8409], ["Ti", 0.8221, 0.6374, 0.9204], ["Ti", 0.4533, 0.2204, 0.8651], ["O", 0.8311, 0.6659, 0.9611], ["O", 0.997, 0.4819, 0.9637], ["O", 0.315, 0.2943, 0.7121], ["O", 0.165, 0.6501, 0.9104], ["O", 0.843, 0.1995, 0.6571], ["O", 0.8213, 0.0118, 0.9145], ["O", 0.2298, 0.5249, 0.8289], ["O", 0.8549, 0.6878, 0.6559], ["O", 0.1696, 0.0022, 0.7026], ["O", 0.5972, 0.864, 0.7178], ["Ho", 0.5412, 0.358, 0.6915], ["O", 0.1685, 0.8326, 0.9632], ["Ti", 0.3229, 0.9884, 0.6815], ["Ti", 0.6664, 0.0156, 0.935], ["Ti", 0.9902, 0.8271, 0.6814], ["O", 0.1168, 0.1564, 0.9074], ["O", 0.2964, 0.4834, 0.9143], ["O", 0.7582, 0.6913, 0.7773], ["O", 0.6864, 0.3365, 0.9643], ["Ho", 0.341, 0.3042, 0.9255], ["Ho", 0.3384, 0.9679, 0.9352], ["O", 0.4873, 0.0024, 0.6583], ["O", 0.3117, 0.654, 0.6585], ["O", 0.1525, 0.3202, 0.9615]]}, "definitions": "The barrier for holes is the channel's valence edge less the insulator's, and that for electrons is the insulator's conduction edge less the channel's. By our own rule, the glass's valence edge passes over one filled level for every 20 anions, which in oxides usually puts it 0.2 to 0.7 eV under the highest, and with nitrogen can put it further. Its conduction edge passes over up to as many empty levels that are spread over fewer than ten atoms.", "run_times": ["r²SCAN and HSE06 on the channel's crystal in our DFT code (8 atoms): 8 s on 16 vCPUs (Intel Xeon).", "melt, quench and vibrations of the glass with PET-MAD, 6 runs (99 atoms): 982 to 1,122 s each on 4 vCPUs (Intel Xeon).", "r²SCAN relaxation of the glass in our DFT code, 6 runs (99 atoms): 205 to 442 s each on 16 vCPUs (AMD EPYC, Intel Xeon).", "levels of the glass in our DFT code, once with HSE06 and twice with dielectric-dependent PBE0, 6 runs (99 atoms): 241 to 452 s each on 16 vCPUs (AMD EPYC).", "melt and quench of the insulator on the channel with PET-MAD, 10 runs (279 atoms): 628 to 1,791 s each on 16 vCPUs (AMD EPYC, Intel Xeon).", "r²SCAN relaxation of the stack in our DFT code, 10 runs (375 atoms): 253 to 463 s each on 16 vCPUs (AMD EPYC, Intel Xeon)."]}